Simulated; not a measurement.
{"material": "amorphous SiO₂/largely crystalline HfO₂ with an oxide layer of 75% Nb and 25% Mo", "family": "dipole layers between amorphous silica and largely crystalline hafnia", "design": {"dopant": "Mo", "codopant": "Nb", "share": 75}, "added_cations_1e14_per_cm2": {"Mo": 1.81, "Nb": 5.44}, "method": "Learned potentials made this structure. NEP89 quenched the two films, and PET-MAD relaxed them, and then, with every mass set to 25 u, melted the middle of the stack at 5000 K, held it at 3200 K for 4.5 ps, cooled it to 1400 K in 9 ps and then to 100 K, and relaxed it. r²SCAN at 500 eV (PAW, Γ point, dipole correction) then relaxed it for up to 12 steps, towards 0.12 eV/Å. Atoms tagged 0 stayed where the potentials put them, and those tagged 2 moved as one body. The undoped stacks' and crystalline oxides' values were calculated beforehand in the DFT code, with the same PAW files. A threshold shift is the vacuum step of a blank, which is the same stack with a layer of HfO₂, less this stack's.", "check_against_measurements": "This method missed its check: for six elements, differences between mean shifts were 0.32 V off, where 0.25 was allowed and predicting no change gives 0.44. That supports a large change's direction, and not its size. The other quantities are unchecked. No measured shift was compared for Mo. No measured shift was compared for Nb.", "limits": "There is no silicon channel, gate metal or fixed charge, and the layer was put at the interface by hand. The potentials have no explicit long-range electrostatics. PET-MAD's energies favour large dipoles more than r²SCAN's do, so it probably exaggerates differences between layers. The slab's free faces can set its gap. The melt's height is fixed by an assumed volume for each oxide, which the added thickness mostly repeats.", "note": "This is one small glass. Its step scatters from glass to glass by 0.6 to 1.2 V, depending on the layer, so only the mean of many is a prediction. A state's shares are as the DFT code divides it among the atoms, and another division would give other shares.", "zero_of_the_shifts": "The blank only adds HfO₂ to HfO₂, which should shift nothing, yet its vacuum step lies 0.26 ± 0.05 V from that of the stack with no layer, for an unknown cause. So the zero of these shifts is unsure by about that much, and those from the blank were mostly more negative than the measured ones. This layer's mean shift is negative from the blank and positive from the stack with no layer, so the calculation doesn't show which way it moves a threshold.", "threshold_shift_of_all_cells_V": {"mean": -0.178, "standard_error": 0.065, "cells": 124, "mean_from_the_stack_with_no_layer": 0.084}, "r2SCAN": {"vacuum_step_hafnia_less_silica_eV": -1.734, "slab_gap_eV": 2.567, "highest_filled_state_shares": {"O": 0.95, "Si": 0.03, "Hf": 0.0, "Nb": 0.01, "Mo": 0.0}, "lowest_empty_state_shares": {"O": 0.37, "Si": 0.0, "Hf": 0.05, "Nb": 0.01, "Mo": 0.58}, "threshold_shift_V": -0.127, "largest_force_left_eV_per_angstrom": 0.046, "dopants": {"Mo": {"effective_coordination_number": 4.12, "oxygen_bond_angstrom": 1.806, "share_of_its_oxygens_on_Si": 0.1, "share_of_its_oxygens_on_Hf": 0.7}, "Nb": {"effective_coordination_number": 4.91, "oxygen_bond_angstrom": 1.933, "share_of_its_oxygens_on_Si": 0.25, "share_of_its_oxygens_on_Hf": 0.57}}, "Si_O_Si_bridges": 44, "oxygens_on_one_Si": 8, "O_O_bonds": 0}, "structure_from_the_learned_potentials": {"cell_angstrom": [10.5, 10.5, 30.0], "elements": "O O O O Si O Si O O O O O Si O O Si Si Si O Si Si O O O Si O Si O O Si O O O Si O O O O O Si Si O O Si O O O O O Si Si O O O O O O Si Si O Si O O O Si Si O O Si O O Si O Hf Hf O O O O O O O O O O O O Hf O O Hf Hf O O O Hf Hf O O Hf O Hf Hf O Hf Hf Hf Hf O O Hf O Hf O O O O O O O O O O Hf O O O O Hf Hf Hf Hf O O O O Hf O Hf O O Hf O O Nb O Nb Mo Nb O O O O O O O O Nb O Mo Nb O O O O O Nb O O O O O O", "tags": "01001111001000010100011011110001001000001110110010001011111100011010110121211222221112211222122211121112112111222212111121112122211212222221211111111111111111111111111111111", "positions_angstrom": [[7.958, 3.794, 7.621], [6.227, 8.627, 10.011], [5.118, 6.359, 5.321], [9.864, 5.05, 6.07], [2.883, 9.682, 9.553], [0.765, 2.836, 9.718], [3.347, 4.282, 11.033], [6.501, 10.289, 12.089], [9.252, 0.925, 7.772], [0.346, 1.408, 5.639], [4.721, 3.683, 11.63], [6.62, 9.999, 7.635], [1.799, 3.466, 8.583], [5.679, 4.941, 7.41], [5.818, 0.955, 5.462], [10.374, 7.549, 12.183], [1.825, 1.175, 6.317], [6.117, 8.789, 11.627], [1.164, 7.209, 6.528], [4.845, 2.131, 6.012], [5.746, 4.946, 5.777], [6.409, 3.694, 9.675], [3.845, 6.769, 13.759], [1.703, 10.051, 6.322], [0.979, 1.364, 10.401], [3.341, 6.914, 16.351], [7.869, 6.356, 11.676], [7.033, 4.998, 11.896], [5.318, 7.782, 7.65], [0.31, 5.913, 7.102], [3.46, 8.271, 5.976], [1.08, 1.571, 12.007], [8.858, 8.914, 8.801], [5.643, 9.071, 8.584], [2.696, 8.733, 10.829], [2.117, 8.838, 8.401], [7.311, 4.863, 5.312], [4.976, 3.59, 5.26], [1.847, 2.175, 7.605], [2.095, 8.552, 6.802], [9.309, 7.46, 9.381], [9.916, 8.883, 12.966], [7.842, 0.64, 10.018], [9.296, 1.217, 6.143], [9.302, 6.34, 12.455], [3.114, 3.824, 9.478], [4.357, 10.012, 8.902], [9.771, 6.56, 8.127], [8.127, 6.588, 10.084], [6.4, 3.652, 8.094], [5.002, 7.804, 6.05], [8.697, 2.614, 5.566], [10.399, 7.738, 10.559], [8.28, 0.032, 5.593], [10.342, 0.281, 10.035], [8.823, 0.716, 12.577], [3.475, 5.907, 10.986], [9.045, 0.025, 9.1], [7.562, 0.9, 11.592], [1.348, 7.184, 12.696], [6.719, 10.214, 5.997], [3.318, 1.574, 5.739], [5.481, 2.404, 7.522], [0.263, 9.145, 16.169], [9.414, 10.215, 13.705], [8.514, 4.124, 6.124], [2.35, 0.672, 9.888], [6.064, 8.851, 5.373], [6.294, 3.699, 11.27], [7.106, 7.665, 12.252], [1.253, 4.799, 7.834], [1.441, 2.794, 13.007], [6.231, 2.417, 22.916], [8.775, 9.339, 20.624], [7.696, 2.414, 24.308], [9.622, 3.153, 18.842], [10.136, 4.061, 21.061], [0.978, 5.917, 22.919], [0.978, 9.421, 22.916], [0.981, 2.42, 22.925], [8.954, 9.43, 22.718], [3.742, 7.671, 24.675], [6.642, 4.21, 17.416], [7.093, 2.062, 19.51], [8.824, 4.776, 15.751], [6.548, 4.162, 24.738], [3.705, 9.431, 22.719], [6.494, 0.369, 15.463], [7.606, 7.624, 20.875], [3.74, 4.169, 24.685], [5.118, 7.665, 23.209], [7.7, 5.914, 24.307], [1.741, 9.255, 19.129], [1.303, 7.67, 24.728], [8.956, 2.418, 22.726], [5.112, 0.667, 23.208], [3.214, 5.371, 17.423], [9.61, 8.706, 18.841], [10.138, 7.745, 21.111], [10.362, 0.67, 23.21], [2.278, 0.686, 20.981], [4.932, 7.448, 15.324], [3.266, 9.555, 20.604], [6.553, 7.665, 24.734], [5.688, 0.667, 18.912], [6.118, 7.888, 19.392], [7.701, 9.419, 24.305], [3.493, 5.909, 20.639], [4.569, 2.492, 19.096], [5.434, 9.31, 15.061], [2.45, 5.917, 24.305], [6.228, 9.416, 22.919], [2.449, 2.418, 24.313], [8.988, 4.169, 24.682], [7.279, 6.06, 19.009], [1.296, 0.667, 24.737], [4.585, 5.431, 18.912], [3.842, 3.767, 16.326], [7.032, 9.735, 19.737], [4.792, 4.204, 21.107], [8.987, 0.666, 24.683], [7.305, 10.078, 17.226], [8.587, 7.36, 16.749], [6.073, 3.978, 19.377], [6.545, 0.667, 24.734], [4.814, 0.687, 20.94], [3.738, 0.67, 24.681], [1.3, 4.171, 24.74], [10.365, 7.67, 23.206], [8.738, 2.505, 20.607], [8.709, 5.932, 20.563], [10.364, 4.166, 23.214], [6.359, 6.043, 15.21], [8.955, 5.92, 22.722], [8.992, 7.671, 24.675], [3.708, 5.915, 22.722], [2.449, 9.422, 24.303], [3.705, 2.422, 22.727], [5.112, 4.163, 23.213], [1.61, 2.39, 19.214], [6.229, 5.913, 22.923], [3.282, 2.356, 20.651], [4.868, 7.519, 20.935], [2.201, 4.303, 20.549], [3.788, 2.059, 15.641], [2.25, 7.676, 21.076], [0.973, 7.67, 19.599], [9.394, 3.255, 15.086], [7.233, 5.892, 16.84], [2.354, 6.515, 18.936], [9.841, 0.536, 17.495], [0.107, 0.588, 14.413], [5.14, 1.635, 14.482], [5.916, 7.318, 17.329], [2.162, 3.919, 12.073], [2.495, 0.878, 16.555], [2.408, 2.395, 14.252], [0.672, 0.498, 16.247], [8.023, 2.16, 15.045], [0.705, 3.898, 19.216], [8.988, 9.161, 17.03], [10.494, 3.42, 13.578], [1.348, 4.534, 17.67], [10.314, 5.929, 19.298], [4.69, 8.545, 12.236], [8.36, 9.883, 14.917], [3.168, 7.352, 12.136], [7.561, 4.23, 20.783], [9.578, 0.683, 20.959], [4.606, 9.386, 19.023], [5.216, 1.12, 16.924], [0.078, 2.609, 16.182], [7.003, 2.382, 11.851]]}, "structure_after_r2SCAN": {"cell_angstrom": [10.5, 10.5, 30.0], "elements": "O O O O Si O Si O O O O O Si O O Si Si Si O Si Si O O O Si O Si O O Si O O O Si O O O O O Si Si O O Si O O O O O Si Si O O O O O O Si Si O Si O O O Si Si O O Si O O Si O Hf Hf O O O O O O O O O O O O Hf O O Hf Hf O O O Hf Hf O O Hf O Hf Hf O Hf Hf Hf Hf O O Hf O Hf O O O O O O O O O O Hf O O O O Hf Hf Hf Hf O O O O Hf O Hf O O Hf O O Nb O Nb Mo Nb O O O O O O O O Nb O Mo Nb O O O O O Nb O O O O O O", "tags": "01001111001000010100011011110001001000001110110010001011111100011010110121211222221112211222122211121112112111222212111121112122211212222221211111111111111111111111111111111", "positions_angstrom": [[7.958, 3.794, 7.621], [6.247, 8.658, 10.015], [5.118, 6.359, 5.321], [9.864, 5.05, 6.07], [2.88, 9.696, 9.538], [0.756, 2.844, 9.705], [3.394, 4.32, 10.979], [6.637, 10.24, 12.15], [9.252, 0.925, 7.772], [0.346, 1.408, 5.639], [4.753, 3.731, 11.615], [6.62, 9.999, 7.635], [1.799, 3.466, 8.583], [5.679, 4.941, 7.41], [5.818, 0.955, 5.462], [10.45, 7.52, 12.119], [1.825, 1.175, 6.317], [6.111, 8.797, 11.633], [1.164, 7.209, 6.528], [4.845, 2.131, 6.012], [5.746, 4.946, 5.777], [6.43, 3.685, 9.673], [4.024, 6.68, 13.558], [1.703, 10.051, 6.322], [1.0, 1.367, 10.368], [3.404, 6.787, 16.131], [7.876, 6.36, 11.686], [7.114, 4.959, 11.892], [5.318, 7.782, 7.65], [0.31, 5.913, 7.102], [3.46, 8.271, 5.976], [1.154, 1.574, 11.964], [8.858, 8.914, 8.801], [5.643, 9.071, 8.584], [2.636, 8.755, 10.811], [2.117, 8.838, 8.401], [7.311, 4.863, 5.312], [4.976, 3.59, 5.26], [1.847, 2.175, 7.605], [2.095, 8.552, 6.802], [9.319, 7.459, 9.372], [10.051, 8.93, 12.781], [7.864, 0.639, 10.013], [9.296, 1.217, 6.143], [9.311, 6.397, 12.459], [3.134, 3.799, 9.451], [4.357, 10.012, 8.902], [9.771, 6.56, 8.127], [8.129, 6.626, 10.101], [6.4, 3.652, 8.094], [5.002, 7.804, 6.05], [8.697, 2.614, 5.566], [10.469, 7.661, 10.496], [8.28, 0.032, 5.593], [10.371, 0.272, 10.012], [8.924, 0.772, 12.524], [3.521, 5.943, 10.853], [9.06, 0.021, 9.095], [7.615, 0.898, 11.589], [1.404, 7.107, 12.669], [6.719, 10.214, 5.997], [3.318, 1.574, 5.739], [5.481, 2.404, 7.522], [0.377, 8.974, 15.964], [9.54, 10.212, 13.583], [8.514, 4.124, 6.124], [2.369, 0.698, 9.834], [6.064, 8.851, 5.373], [6.328, 3.692, 11.267], [7.007, 7.599, 12.27], [1.253, 4.799, 7.834], [1.538, 2.801, 12.942], [6.092, 2.279, 22.721], [8.714, 9.201, 20.42], [7.557, 2.276, 24.114], [9.567, 3.051, 18.637], [10.045, 3.939, 20.874], [0.839, 5.779, 22.724], [0.839, 9.283, 22.721], [0.842, 2.282, 22.731], [8.815, 9.292, 22.523], [3.603, 7.533, 24.48], [6.686, 4.057, 17.279], [7.04, 1.919, 19.335], [8.97, 4.597, 15.783], [6.409, 4.024, 24.543], [3.566, 9.293, 22.525], [6.603, 0.253, 15.311], [7.532, 7.497, 20.692], [3.601, 4.031, 24.491], [4.979, 7.527, 23.014], [7.562, 5.776, 24.113], [1.706, 9.094, 18.898], [1.164, 7.532, 24.533], [8.817, 2.28, 22.532], [4.973, 0.529, 23.013], [3.183, 5.269, 17.217], [9.587, 8.541, 18.671], [10.053, 7.597, 20.921], [10.223, 0.532, 23.016], [2.191, 0.538, 20.742], [5.054, 7.323, 15.184], [3.189, 9.404, 20.395], [6.414, 7.527, 24.539], [5.624, 0.538, 18.772], [6.07, 7.757, 19.21], [7.562, 9.28, 24.11], [3.423, 5.774, 20.436], [4.499, 2.349, 18.919], [5.559, 9.185, 14.913], [2.311, 5.779, 24.11], [6.089, 9.278, 22.724], [2.31, 2.28, 24.118], [8.849, 4.031, 24.487], [7.277, 5.949, 18.824], [1.158, 0.529, 24.542], [4.551, 5.314, 18.717], [3.93, 3.656, 16.228], [6.982, 9.611, 19.539], [4.688, 4.072, 20.911], [8.848, 0.528, 24.488], [7.413, 9.881, 17.029], [8.669, 7.19, 16.57], [6.005, 3.826, 19.189], [6.406, 0.529, 24.539], [4.711, 0.549, 20.764], [3.6, 0.532, 24.487], [1.161, 4.033, 24.545], [10.226, 7.532, 23.011], [8.689, 2.378, 20.398], [8.655, 5.794, 20.373], [10.225, 4.028, 23.019], [6.462, 5.887, 15.063], [8.816, 5.782, 22.527], [8.854, 7.533, 24.48], [3.569, 5.777, 22.527], [2.31, 9.284, 24.108], [3.566, 2.284, 22.532], [4.974, 4.025, 23.018], [1.573, 2.28, 18.98], [6.09, 5.775, 22.728], [3.175, 2.225, 20.445], [4.769, 7.396, 20.739], [2.106, 4.182, 20.364], [3.906, 1.962, 15.498], [2.142, 7.538, 20.9], [0.902, 7.531, 19.403], [9.552, 3.097, 15.084], [7.307, 5.729, 16.699], [2.32, 6.397, 18.739], [9.952, 0.327, 17.36], [0.241, 0.528, 14.334], [5.28, 1.554, 14.358], [5.964, 7.191, 17.154], [2.203, 3.968, 12.018], [2.658, 0.719, 16.367], [2.55, 2.363, 14.127], [0.821, 0.302, 16.153], [8.176, 2.01, 15.013], [0.662, 3.796, 18.996], [9.067, 8.995, 16.801], [10.611, 3.394, 13.572], [1.309, 4.437, 17.45], [10.285, 5.789, 19.118], [4.634, 8.681, 12.164], [8.484, 9.777, 14.757], [3.202, 7.354, 12.048], [7.489, 4.093, 20.58], [9.502, 0.549, 20.782], [4.558, 9.248, 18.834], [5.326, 0.989, 16.78], [0.246, 2.417, 16.147], [6.994, 2.352, 11.845]]}, "run_times": ["melt and quench of 2 cells with the learned potential PET-MAD, 64 runs (173 atoms): 2,499 to 8,274 s each on 4 vCPUs (AMD EPYC, Intel Xeon).", "r²SCAN relaxation, 127 runs (173 atoms): 129 to 1,338 s each on 16 vCPUs (AMD EPYC, Intel Xeon).", "HSE06 single point, 4 runs (173 atoms): 445 to 1,099 s each on 16 vCPUs (AMD EPYC, Intel Xeon)."]}